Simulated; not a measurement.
{"formula": "Na5Tb4Si4O16F", "space_group": "I-4", "property": "dielectric response", "method": {"name": "r²SCAN perturbation theory, at 0 K", "program": "our DFT code", "known_error": "In our tests against measurements, in r²SCAN, electronic permittivities of main-group and closed-shell compounds were typically 4% too high (65 crystals), and static ones under 20 were 4% off (85, mostly measured at room temperature); in oxides with 4f in the core, three electronic ones were within 7% and four static ones under 30 were 1 to 22% off."}, "notes": ["The indices and the reflectance, at normal incidence, hold well below the gap and above the vibrations, and the polarisability is by Clausius and Mossotti's relation. A single permittivity is a mean over directions, and the single index and the reflectance follow from the mean electronic permittivity. The principal indices are listed lowest first, and the birefringence is their spread.", "Tensors have x along a and y in the plane of a and b, and a Born tensor is that of the atom at its site's listed position, with a row for each direction of the field. An element's sites are numbered in the structure's order.", "The listed frequencies are harmonic, at Γ and transverse, with each degenerate set given once. Stability away from Γ wasn't calculated.", "The static permittivity is for a cell that keeps its shape, so it leaves out any part from a piezoelectric strain.", "The remaining notes are on the crystal's structure and ground state.", "Tb is calculated as trivalent, with its 4f electrons held in the core, so their moment and levels are left out. Its PAW file is pslibrary's, regenerated with an added f projector that was set by agreement with VASP.", "Tb's filled 4f level can really lie above the anions' bands, and narrow the gap greatly.", "The gap in r²SCAN is usually too narrow, unless a real 4f level lies inside it."], "structure": {"cell": {"a": 11.59, "c": 5.411}, "sites": [["Na", "2a", 0, 0, 0], ["Na", "8g", 0.0891, 0.3945, 0.4889], ["Tb", "8g", 0.1157, 0.8177, 0.4761], ["Si", "8g", 0.1036, 0.2471, 0.9891], ["O", "8g", 0.0339, 0.208, 0.7416], ["O", "8g", 0.0486, 0.1853, 0.2313], ["O", "8g", 0.1092, 0.3869, 0.0191], ["O", "8g", 0.2032, 0.7644, 0.0657], ["F", "2b", 0, 0, 0.5]], "relaxed_in": "r²SCAN", "starting_structure": "a calculated one from the Materials Project"}, "values": {"static_permittivity": 11.4, "electronic_permittivity": 2.97, "ionic_permittivity": 8.43, "refractive_index": 1.72, "principal_refractive_indices": [1.72, 1.72, 1.733], "birefringence": 0.013, "reflectance_below_the_gap": 0.071, "electronic_polarisability_Å3_per_formula_unit": 34.4, "static_permittivity_tensor": [[9.66, 0, 0], [0, 9.66, 0], [0, 0, 14.9]], "electronic_permittivity_tensor": [[2.96, 0, 0], [0, 2.96, 0], [0, 0, 3.0]], "born_charges_e": [{"site": "Na1", "mean": 1.12, "tensor": [[1.11, 0.02, 0], [-0.02, 1.11, 0], [0, 0, 1.13]]}, {"site": "Na2", "mean": 1.13, "tensor": [[1.15, 0.05, 0], [0.07, 1.16, 0.01], [-0.01, 0.01, 1.07]]}, {"site": "Tb", "mean": 3.71, "tensor": [[4.07, -0.16, -0.17], [-0.15, 3.46, -0.01], [-0.06, -0.06, 3.6]]}, {"site": "Si", "mean": 2.93, "tensor": [[2.77, 0.45, -0.03], [0.39, 2.65, 0.08], [-0.09, 0.01, 3.38]]}, {"site": "O1", "mean": -2.01, "tensor": [[-2.29, -0.05, -0.54], [-0.07, -1.33, -0.42], [-0.5, -0.41, -2.41]]}, {"site": "O2", "mean": -1.99, "tensor": [[-2.16, -0.14, 0.37], [-0.09, -1.37, 0.42], [0.39, 0.45, -2.45]]}, {"site": "O3", "mean": -1.77, "tensor": [[-1.88, -0.16, -0.01], [-0.14, -2.1, -0.08], [0, -0.1, -1.35]]}, {"site": "O4", "mean": -1.92, "tensor": [[-1.84, 0.26, 0.33], [0.21, -2.03, 0.03], [0.36, 0, -1.9]]}, {"site": "F", "mean": -1.4, "tensor": [[-1.65, -0.05, 0], [0.05, -1.65, 0], [0, 0, -0.91]]}], "infrared_active_frequencies_cm-1": [83, 86, 100, 113, 113, 129, 140, 153, 155, 170, 174, 175, 195, 199, 210, 222, 225, 228, 233, 235, 267, 276, 278, 305, 317, 320, 381, 392, 413, 440, 493, 506, 522, 536, 567, 568, 858, 865, 901, 909, 931, 931, 964, 973], "permittivity_that_each_adds": [0.13, 0.07, 1.45, 0.06, 0.2, 0.01, 0.01, 0.25, 0.02, 0.97, 0.08, 0.1, 1.31, 0.03, 0.51, 0.14, 0.0, 1.13, 0.0, 0.09, 0.15, 0.06, 0.66, 0.06, 0.03, 0.01, 0.0, 0.0, 0.0, 0.0, 0.02, 0.26, 0.05, 0.06, 0.0, 0.01, 0.0, 0.04, 0.13, 0.02, 0.2, 0.02, 0.1, 0.0], "other_optical_frequencies_cm-1": [102, 110, 123, 151, 158, 176, 181, 218, 237, 248, 265, 309, 386, 416, 497, 519, 545, 855, 908, 925, 975], "highest_polar_longitudinal_frequency_cm-1": 1038}, "ground_state": {"method": "r²SCAN", "program": "our DFT code", "energy_above_hull_meV_per_atom": 0, "magnetic_order_without_4f_moments": "none"}, "notes_on_the_results": {"notes": ["Of the 8.43 that the ions add to the mean permittivity, 1.45 comes from the vibration at 100 cm⁻¹ (kinetic energy 84% Na), 1.31 from that at 195 cm⁻¹ (66% O and 23% Tb) and 1.13 from that at 228 cm⁻¹ (52% O, 25% Na and 13% Si). The lowest vibration that adds 0.1 or more is at 83 cm⁻¹ (59% Na, 24% Tb and 12% O), and adds 0.13. The polar vibrations' mean frequency, weighted by what each adds and taken over inverse squares, is 159 cm⁻¹.", "The lowest optical vibration's kinetic energy is 59% Na, 24% Tb and 12% O, and the highest one's 58% O and 42% Si."]}, "run_times": {"this_property": ["Our DFT code, r²SCAN DFPT Γ-point phonons, permittivity and Born charges with their ground state (30 atoms, 24 k-points): 7.2 min on 16 vCPUs (AMD EPYC)."]}}